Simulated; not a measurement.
{"formula": "Pd2ZrO6", "space_group": "P-31m", "property": "refractive index and optical absorption", "method": {"name": "r²SCAN by independent particles, moved to HSE06's gap, without excitons, local fields, phonons or spin–orbit coupling", "program": "dft", "known_error": "In our tests on 54 crystals with direct gaps over 1.2 eV, it missed the refractive index measured below the gap by 3% on average, while Abbe numbers were about a quarter too high, and absorption near the edge was often only half the measured."}, "notes": ["If this gap lies between the filled and the empty d levels of Pd, excitations within that shell can absorb light far below it.", "The onsets share the error of HSE06's gap. We have no test on such crystals, and in our tests on nine compounds of Pd, Pt or Ir without moments, none an oxide, fluoride or chloride, HSE06 missed the measured gap by 0.3 eV on average, either way.", "The remaining notes are on the crystal's structure and ground state.", "In our tests on compounds of Rh, Ir, Pd, Pt or Au with oxygen or a halogen, the gap in r²SCAN was typically 30 to 50% narrower than HSE06's, which may itself be too wide."], "values": {"refractive_index_at_long_wavelengths": 2.71, "electronic_permittivity": 7.36, "refractive_index_at_589_nm": 2.95, "refractive_index_at_589_nm_by_polarisation": {"across c": 2.99, "along c": 2.85}, "birefringence_at_long_wavelengths": 0.131, "birefringence_at_589_nm": 0.147, "abbe_number": 7.9, "onset_of_direct_absorption_at_1_per_μm_eV": 2.83, "onset_above_band_gap_eV": 0.02, "onset_of_direct_absorption_at_10_per_μm_eV": 2.97, "direct_absorption_at_589_nm_per_μm": 0, "efficiency_of_an_ideal_solar_cell_0.5_μm_thick_by_direct_absorption_percent": 6.6}, "structure": {"cell": {"a": 5.092, "c": 4.53}, "sites": [["Pd", "2c", "1/3", "2/3", 0], ["Zr", "1b", 0, 0, 0.5], ["O", "6k", 0.3426, 0, 0.2369]], "relaxed_in": "r²SCAN", "starting_structure": "a calculated one from the Alexandria database"}, "ground_state": {"method": "r²SCAN", "program": "dft", "energy_above_hull_meV_per_atom": 53, "magnetic_order": "none"}, "notes_on_the_results": {"notes": ["Every transition is moved up by 1.30 eV, which makes the least direct gap 2.83 eV, as in HSE06. That is also its band gap, to within 0.02 eV.", "The transition across r²SCAN's least direct gap, at M, is weak: its Kane energy 2|p|²/m is 0.51 eV, as a mean over polarisations (0.39 across c and 0.76 along c). No transition at that point up to 3.0 eV higher has a mean Kane energy of 1 eV.", "Up to 10 eV, the mean ε₂, smoothed by 0.1 eV, has peaks of 12 at 5.1 eV, 9.8 at 5.7 eV, 12 at 6.6 eV and 2.7 at 8.8 eV.", "Sunlight (AM1.5G) offers 3.0 mA/cm² above the band gap of 2.81 eV, of which a film 500 nm thick on a mirror, with no reflection at its front, absorbs 2.9. With only the radiative loss of a perfect absorber with that gap, a film's efficiency would be 6.6%."]}, "run_times": {"this_property": ["HSE06 single point with band energies (9 atoms, 96 k-points, bands at 4 k-points): 13 s on 16 vCPUs (AMD EPYC).", "r²SCAN single point with independent-particle optics (9 atoms, 150 k-points, 82 bands, k·p interpolation between the k-points): 20 s on 4 vCPUs (Intel Xeon).", "r²SCAN single point with independent-particle optics (9 atoms, 150 k-points, 1 k-point for the optics, 28 empty bands): 6 s on 4 vCPUs (Intel Xeon).", "Together these used 5.2 vCPU-minutes."]}}